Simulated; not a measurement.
{"formula": "Ag2TeO4", "space_group": "Fddd", "property": "plasma frequency and Fermi velocity", "method": {"name": "r²SCAN", "program": "The DFT code and BoltzTraP2 26.3.1", "known_error": "In our tests on 28 metals, its plasma frequencies missed the measured ones by 13% in the median and were mostly too high, most of all in the magnets Fe and FeSn, at 1.7 and 2.6 times the measured."}, "notes": ["BoltzTraP2 interpolated the bands from 440 irreducible k-points. The sums over the Fermi surface are at 300 K, without spin–orbit coupling. The plasma frequency is Drude's, unscreened. All electrons are taken to have one mean free path λ, which isn't calculated. Correlations that make electrons heavier are left out.", "The remaining notes are on the crystal's structure and ground state.", "A real form can lie above another if it is made at high pressure or temperature. DFT can also misrank two forms, as r²SCAN puts rutile above anatase, and hcp Co above bcc.", "r²SCAN puts Cu's and Ag's filled d levels too high, so such a compound's gap is typically 0.8 to 1.5 eV too narrow, and can close."], "caution": "Some of these results are doubtful; see the notes after them.", "values": {"plasma_frequency_eV": 0.42, "rms_fermi_velocity_1e5_m_per_s": 1.79, "resistivity_times_mean_free_path_1e-16_ohm_m2": 749, "lowest_plasma_frequency_eV": 0.35, "highest_plasma_frequency_eV": 0.49, "resistivity_times_mean_free_path_along_best_axis_1e-16_ohm_m2": 471, "resistivity_times_mean_free_path_along_worst_axis_1e-16_ohm_m2": null}, "structure": {"origin_choice": 2, "cell": {"a": 6.518, "b": 10.221, "c": 12.961}, "sites": [["Ag", "16f", 0.125, 0.4706, 0.125], ["Te", "8a", 0.125, 0.125, 0.125], ["O", "32h", 0.0336, 0.2655, 0.4538]], "relaxed_in": "r²SCAN", "starting_structure": "a calculated one from the Alexandria database"}, "ground_state": {"method": "r²SCAN", "program": "dft", "energy_above_hull_meV_per_atom": 120, "magnetic_order": "none"}, "notes_on_the_results": {"notes": ["The plasma frequency is 0.49 eV along c, 0.39 along a and 0.35 along b, with a root mean square of 0.42. On their own k-mesh, these sums have 0.032 states per eV and atom at the Fermi level.", "The resistivity times λ is 471 × 10⁻¹⁶ Ω m² along c, 898 along a and 1300 along b, with a harmonic mean of 749. A product of over 999 isn't given as a value, since it is only rough, and the k-mesh's noise can make it far too low.", "In this method it has few carriers, whose number rests on a slight overlap of the bands, so these figures are only rough.", "The remaining notes are on the crystal's structure and ground state.", "The crystal lies 120 meV per atom above another structure of this formula, one from the Materials Project in space group C2/c.", "Spin–orbit coupling takes the ground state's density of states at the Fermi level from 0.04 to 0.07 per eV per atom."]}, "run_times": {"this_property": ["r²SCAN single point with band energies, 5 runs (14 atoms, 192 k-points): from 12 s (bands at 77 k-points) to 52 s (bands at 320 k-points) on 16 vCPUs (Intel Xeon), summing to 2.5 min.", "BoltzTraP2, band interpolation and Boltzmann transport, 3 runs (14 atoms, 5 bands): from 4 s (77 irreducible k-points) to 4 s (440 irreducible k-points) on 4 vCPUs, summing to 12 s.", "Together these used 41 vCPU-minutes."]}}